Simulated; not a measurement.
{"formula": "Ti4WBi2", "space_group": "I4/mcm", "property": "magnetic moments under pressure", "method": {"name": "r²SCAN, from cells of slightly less and more volume with the shape and atoms relaxed, at 0 K", "program": "dft", "known_error": "In our tests of r²SCAN on three strongly magnetic metals, the net moment's fall with pressure was within 12% of the measured one in two of them, but three times too small in YFe₂, and in 29 crystals whose d ln m/d ln V was 1 or more, another meta-GGA found no magnetic order in half, and typically differed by a factor of two in the rest."}, "notes": ["The values leave out spin–orbit coupling."], "caution": "Some of these results are doubtful; see the notes after them.", "structure": {"cell": {"a": 10.63, "c": 5.22}, "sites": [["Ti", "16k", 0.0844, 0.203, 0], ["W", "4a", 0, 0, 0.25], ["Bi", "8h", 0.1414, 0.6414, 0]], "relaxed_in": "r²SCAN", "starting_structure": "a calculated one, made by putting other elements into a structure from the Materials Project or the Crystallography Open Database and relaxing it with the learned potential PET-OMat"}, "values": {"log_moment_slope_with_log_volume": null, "hydrostatic_bulk_modulus_GPa": 77.3}, "ground_state": {"method": "r²SCAN", "program": "dft", "energy_above_hull_meV_per_atom": 73, "magnetic_order": "antiferromagnetic", "kind_of_order_is_decided_in_this_method": false}, "notes_on_the_results": {"notes": ["With 2% less and more volume (steps of 0.02 in ln V), and the shape and atoms relaxed, in the same magnetic order, the pressure changes by +1.63 and −1.46 GPa, which is a bulk modulus of 77.3 GPa. Each 1% of volume changes a by 0.33% and c by 0.34%.", "The integral of the spin density's size, which is 0.18 μB per atom, changes by +0.98% when squeezed and by −1.72% when stretched. Those make no single slope, as where the spin state changes. The squeezed side alone gives a d ln m/d ln V of −0.49 and the stretched side −0.86, and neither counts as a result.", "The remaining notes are on the crystal's structure and ground state.", "The magnetic order is undecided, since the lowest states are too close to rank with confidence. Only some starts reach its moments, and DFT often gives such a metal moments that the real one lacks, so this one's may not be real."]}, "run_times": {"this_property": ["r²SCAN relaxation in a fixed cell, 5 runs (14 atoms, 320 k-points, spin-polarised): from 44 s (1 step) to 2.3 min (4 steps) on 16 vCPUs, summing to 6.6 min."]}}